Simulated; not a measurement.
{"formula": "FeW2Cl10", "space_group": "C2/c", "property": "Bader charges", "method": {"name": "r²SCAN+U+rVV10 (U = 2.5 eV on Fe and 3 eV on W), with Bader's analysis of the density", "program": "our DFT code", "known_error": "In our tests on over 100 crystals, our DFT code's and VASP's mean charges of an element differed by 0.01 e in the median, and by about 0.3 e at most, in perchlorates, where our DFT code's match a calculation with all the electrons."}, "notes": ["Sites are numbered by element in the order of the structure's list, and are given only where an element's atoms differ by 0.05 e or more.", "A Bader charge is not an oxidation state: in a salt it's usually smaller, and in an alloy it also counts how the atoms share the space.", "Our own script averages the atoms' charges, and gives any maximum of the density on a bond between two like atoms of a non-metal or metalloid to those atoms.", "The values leave out spin–orbit coupling.", "The remaining notes are on the crystal's structure and ground state.", "The magnetic orders were compared without spin–orbit coupling, which is strong on W, and can change which is lowest.", "r²SCAN+U+rVV10 can choose the wrong magnetic order, or give one to a crystal that really has none."], "caution": "The crystal's structure or ground state is in some doubt; see the notes after the results.", "values": {"mean_charges_e": {"Fe": 1.35, "W": 2.08, "Cl": -0.55}, "charges_of_unlike_sites_e": {"W1": 2.35, "W2": 1.81, "Cl1": -0.52, "Cl2": -0.55, "Cl3": -0.62, "Cl4": -0.63, "Cl5": -0.43}, "mean_basin_volumes_Å3": {"Fe": 10.8, "W": 13.2, "Cl": 27.8}}, "structure": {"cell": {"a": 6.132, "b": 17.787, "c": 11.825, "beta": 101.63}, "sites": [["Fe", "4e", 0, 0.0408, 0.25], ["W", "4e", 0, 0.2478, 0.25], ["W", "4e", 0, 0.4486, 0.25], ["Cl", "8f", 0.1108, 0.1547, 0.1332], ["Cl", "8f", 0.1168, 0.3452, 0.1295], ["Cl", "8f", 0.1299, 0.4548, 0.6325], ["Cl", "8f", 0.1306, 0.0508, 0.6249], ["Cl", "8f", 0.1555, 0.2469, 0.6365]], "relaxed_in": "r²SCAN+U+rVV10 (U = 2.5 eV on Fe and 3 eV on W)", "starting_structure": "a calculated one from the Open Quantum Materials Database"}, "ground_state": {"method": "r²SCAN+U+rVV10", "program": "our DFT code", "energy_above_hull_meV_per_atom": 21, "magnetic_order": "antiferromagnetic"}, "notes_on_the_results": {"notes": ["The remaining notes are on the crystal's structure and ground state.", "The crystal's relaxation moved far from the starting structure.", "A U works against bonds between atoms of Mo or W, and favours moments in their place. In this crystal, atoms of Mo or W have moments, and their polyhedra share edges or faces. Not all such neighbours really bond. But if these do, their moments, their couplings and the gap may be false, and a form with shorter bonds may be more stable.", "The gap in r²SCAN+U+rVV10 may be too narrow, but a U on Mo or W can also open a gap in a crystal that is really a metal."]}, "run_times": {"this_property": ["Our DFT code, r²SCAN+U+rVV10 single point with Bader charges (52 atoms, 36 k-points, spin-polarised): 4.8 min on 16 vCPUs (Intel Xeon)."]}}